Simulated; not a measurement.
{"formula": "BaGe2S5", "space_group": "Fd-3m", "property": "Seebeck coefficient against doping and temperature", "of": {"carriers": "electrons"}, "method": {"name": "Boltzmann equation at a constant relaxation time, on r²SCAN's bands with spin–orbit coupling and without rVV10", "program": "The DFT code and BoltzTraP2 26.3.1", "known_error": "In our only tests with gaps over 1 eV in r²SCAN, on three oxides and TiCoSb, whose gaps reach 2.2 eV, it fell short of all 14 measured coefficients, typically by a third. Our checks add no k-points between the lines that a note describes, so a value can occasionally be off by several times what they show, above all where many bands cross near an edge, as in a supercell."}, "notes": ["Each mass is that of one parabolic band with as many electrons and the same conductivity or Seebeck coefficient.", "While one sign of carrier conducts, the coefficient depends on how the relaxation time changes with energy, and not on its length. The second set of values has scattering in proportion to the density of states, which in doped crystals missed measurements by more, nearly always falling short, and sometimes had the wrong sign.", "The highest power factor is sought among the dopings of 10¹⁷ to 10²¹ per cm³ that give the coefficient the carriers' own sign, and leave the Fermi level within 0.5 eV of the gap.", "Doping only moves the Fermi level in the static crystal's bands, which is crude at 10²¹ per cm³. Phonon drag and polarons are left out, and whether the crystal can be so doped or so heated isn't calculated.", "The remaining notes are on the crystal's structure and ground state.", "The gap in r²SCAN+rVV10 is typically 20 to 30% too narrow, by our tests."], "values": {"net_doping_per_cm3": [1e+18, 1e+19, 1e+20, 1e+21], "seebeck_coefficient_microvolt_per_K": {"300 K": [-616, -417, -221, -49], "600 K": [-679, -480, -282, -96], "900 K": [-717, -518, -320, -130]}, "seebeck_coefficient_with_scattering_by_density_of_states_microvolt_per_K": {"300 K": [-593, -395, -203, -54], "600 K": [-674, -476, -280, -102], "900 K": [-716, -518, -320, -130]}, "conductivity_over_relaxation_time_1e18_per_ohm_m_s": {"300 K": [0.024, 0.24, 2.2, 14], "600 K": [0.018, 0.17, 1.7, 13], "900 K": [0.015, 0.15, 1.5, 13]}, "fermi_level_above_the_conduction_band_bottom_eV": {"300 K": [-0.13, -0.07, -0.01, 0.1], "600 K": [-0.31, -0.19, -0.07, 0.1], "900 K": [-0.51, -0.33, -0.15, 0.08]}, "conductivity_mass_in_electron_masses": {"300 K": [1.2, 1.2, 1.3, 2.0], "600 K": [1.6, 1.6, 1.7, 2.1], "900 K": [1.9, 1.9, 1.9, 2.2]}, "seebeck_mass_in_electron_masses": {"300 K": [2.6, 2.6, 2.5, 1.7], "600 K": [2.1, 2.1, 2.1, 1.7], "900 K": [1.9, 1.9, 1.9, 1.7]}, "highest_power_factor_over_relaxation_time_1e10_W_per_m_K2_s": {"300 K": 11, "600 K": 17, "900 K": 23}, "doping_at_that_power_factor_per_cm3": {"300 K": 2e+20, "600 K": 3e+20, "900 K": 5e+20}, "seebeck_coefficient_at_that_power_factor_microvolt_per_K": {"300 K": -183, "600 K": -182, "900 K": -178}, "gap_of_these_bands_eV": 2.65}, "structure": {"origin_choice": 2, "cell": {"a": 14.936}, "sites": [["Ba", "16c", 0, 0, 0], ["Ge", "32e", 0.2913, 0.2913, 0.2913], ["S", "32e", 0.2083, 0.2083, 0.2083], ["S", "48f", 0.4501, 0.125, 0.125]], "relaxed_in": "r²SCAN+rVV10", "starting_structure": "a measured one from the Crystallography Open Database"}, "ground_state": {"method": "r²SCAN+rVV10", "program": "dft", "energy_above_hull_meV_per_atom": 0, "magnetic_order": "none"}, "notes_on_the_results": {"notes": ["The bands have a gap of 2.65 eV, against a gap of 2.65 eV without spin–orbit coupling.", "Within 0.3 eV of their bottom, the conduction bands have minima at L (4 valleys), at Γ (one valley, 0.09 eV higher), at Γ (one valley, 0.13 eV higher) and at Γ (one valley, 0.29 eV higher). Valleys with a barrier of under 15 meV between them count as one. Where two bands cross, the interpolation can make the crossing look like a valley.", "The sums count the calculated bands' states within 1.2 eV of the band edges, with BoltzTraP2's limit on the Fermi function's argument (fd._FD_XMAX) set to 60. For the second set, our script finds the mean squared velocity at each energy in bins of 0.005 meV, on up to eight randomly shifted k-meshes.", "BoltzTraP2 interpolated the bands from 126 k-points that symmetry leaves distinct, and misses further points near the edges by about 1 meV. The crystal's lattice planes lie up to 8.6 Å apart, so each k-point near a band edge was put on a line of 16 across the zone, at right angles to those planes. As a check, the sums were repeated with lines of half as many, with other random shifts. That changes the given tables of Seebeck coefficients and conductivities by 1% or less, with a coefficient's size taken as at least 86 μV/K and at most 500."]}, "run_times": {"this_property": ["r²SCAN single point, 2 runs (32 atoms): 14 s (16 k-points) and 20 s (4×4×4 k-mesh) on 4 vCPUs (AMD EPYC).", "r²SCAN single point with band energies (32 atoms, 16 k-points, bands at 8 k-points): 11 s on 16 vCPUs (AMD EPYC).", "r²SCAN single point with band energies (32 atoms, 16 k-points, bands at 4 k-points): 21 s on 4 vCPUs (AMD EPYC).", "r²SCAN+SOC single point with band energies, 3 runs (32 atoms, 16 k-points): from 20 s (bands at 8 k-points) to 57 s (bands at 38 k-points) on 16 vCPUs (AMD EPYC), summing to 1.8 min.", "r²SCAN+SOC single point with band energies (32 atoms, 16 k-points, bands at 95 k-points): 6.4 min on 16 vCPUs (Intel Xeon).", "BoltzTraP2, band interpolation and Boltzmann transport, 2 runs (32 atoms, 33 bands): 18 s (126 irreducible k-points) and 19 s (96 irreducible k-points) on 4 vCPUs (AMD EPYC).", "BoltzTraP2, band interpolation and search for valleys (32 atoms, 33 bands, 37 irreducible k-points): 3 s on 4 vCPUs (AMD EPYC).", "Together these used 2.3 vCPU-hours."]}}